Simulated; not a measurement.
{"formula": "Ti6MnIr5", "space_group": "Cmmm", "property": "magnetic ground state among collinear orders", "method": {"name": "r²SCAN", "program": "dft", "known_error": "On metals of V to Ni other than oxides and halides in our tests, it told rightly whether a magnet has a net moment or is an antiferromagnet in 82 of 96, made strong magnets' net moments 14% too large on average, and gave moments to 13 of 22 that have no magnetic order. Its competing phases and elements may have used any of our builds. Put on one zero, their energies agreed within 0.13 meV per atom in nine of ten, but about one magnetic run in fifty ended in another state."}, "notes": ["The moments are spins alone, and a site's is that within a sphere whose radius is about 0.4 of its atom's shortest bond.", "A label such as Ti1 counts that element's sites, in the structure's order.", "The values with spin–orbit coupling rest on a further run, with no atom moved and the spins started along c. All the others leave it out.", "Plain r²SCAN's moments in the antiferromagnetic metals that we tested were about right where the measured ones are large, but 1 to 2 μB too high where those are about 2 μB or less. Plain r²SCAN also gives moments, small or large, to many metals that have no magnetic order."], "caution": "Some of these results are doubtful; see the notes after them.", "structure": {"cell": {"a": 4.202, "b": 12.622, "c": 6.603}, "sites": [["Ti", "4k", 0, 0, 0.2394], ["Ti", "8n", 0, 0.3356, 0.2455], ["Mn", "2b", 0.5, 0, 0], ["Ir", "2c", 0.5, 0, 0.5], ["Ir", "4i", 0, 0.1666, 0], ["Ir", "4j", 0, 0.1671, 0.5]], "relaxed_in": "r²SCAN", "starting_structure": "a calculated one from the Alexandria database"}, "values": {"magnetic_order": "antiferromagnetic", "kind_of_order_is_decided_in_this_method": false, "net_moment_μB_per_formula_unit": 0.0, "site_moments_μB": {"Ti1": [0.13, -0.13], "Ti2": [0.07, -0.07], "Mn": [0.95, -0.95], "Ir1": [0.13, -0.13]}, "with_spin_orbit": {"sizes_of_spin_moments_μB": {"Mn": 0.98}}, "without_it_on_the_same_k_points": {"sizes_of_spin_moments_μB": {"Mn": 0.97}}, "list_of_orders": [{"order": "the ground state's order (spins opposed in none of the Mn–Mn pairs at 4.21 Å, none at 6.59 Å and all at 6.66 Å)", "energy_meV_per_magnetic_atom": -1.6}, {"order": "parallel spins", "energy_meV_per_magnetic_atom": 0}, {"order": "spins opposed in all of the Mn–Mn pairs at 4.21 Å, none at 6.59 Å and half at 6.66 Å", "energy_meV_per_magnetic_atom": 2.9}, {"order": "spins opposed in none of the Mn–Mn pairs at 4.21 Å, half at 6.59 Å and all at 6.66 Å", "energy_meV_per_magnetic_atom": 5.0}]}, "ground_state": {"method": "r²SCAN", "program": "dft", "energy_above_hull_meV_per_atom": 43}, "notes_on_the_results": {"notes": ["By their coarse meshes of k-points, the list's energies can be several meV off.", "The magnetic order is undecided, since the lowest states are too close to rank with confidence. The values are for one of them. Spins are parallel out to 6.60 Å, and opposed in all of the Mn–Mn pairs at 6.65 Å and in none at 7.83 Å. The spins form alternating (010) layers, 6.3 Å apart.", "This is the lowest state found from 12 collinear starts. The list's distances and energies, per Mn, are from rougher runs with fewer k-points, on the structure relaxed from parallel spins. With the two compared states relaxed and with the full k-points, this state lies 1.5 meV per Mn below parallel spins. The list leaves out further states, from +28 up."]}}